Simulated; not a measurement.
{"series": "A free film of a compound in the phase tetragonal (P4₂/nmc) with (112) faces, 7 layers of cations thick, at its crystal's own lattice, bare", "what_changes": "the compound", "about": "These values are gathered from the members' own records, and the series may have further members that aren't given here. A pair of members is compared in the methods that have both. The methods disagree on it if two put it in opposite orders, each by more than any stated margin, and it's otherwise too close to tell if one is within that margin. Signs are counted likewise. A percentage is null where the mean size is within the margin. Agreement between methods doesn't show that they're right.", "quantities": [{"quantity": "the mean surface energy of its two faces, in J/m²", "methods_and_checks": ["Single points, in VASP unless another code is named, on r²SCAN+rVV10 structures that the learned potential PET-MAD searched, at 0 K with static nuclei. One-shot HSE06 is HSE06's energy and levels on r²SCAN+rVV10's orbitals, without self-consistency. r²SCAN+rVV10's bare surface energies, as means over Wulff shapes, against 17 measured on oxides, nearly all by calorimetry on powders: 28% off on average (our mark is 25%), and 7 are too large in size; the changes between them are 79% off (mark 50%), and 37 of 49 go the right way. This missed our marks. The measurements disagree too: monoclinic ZrO2 has 3.45 J/m² by its heat of solution (Radha et al., 2009), and 1.93 by that of adsorbing water (Drazin and Castro, 2015). r²SCAN+rVV10's shifts of the outer atoms, against 18 from diffraction on TiO2, Al2O3, MgO and ZnO: 64% off on average (our mark is 40%), and 12 are too large in size; 16 of 18 have the right sign. This missed our marks. A search with twice the effort, from another seed, found a lower form, by over 0.02 J/m², in 0 of 40 bare films that keep their phase. The largest gain was 0.00 J/m², or 0% of their mean surface energy. The records give the forms so found, but a film with no such start may have missed as much."], "members": [{"member": "HfO2", "note": "It narrowly fails our marks itself, but is counted as keeping its phase, since it has a thicker film's faces.", "r²SCAN+rVV10": 1.971, "r²SCAN": 1.686, "PBEsol": 1.593, "LDA": 1.865, "one-shot HSE06": 1.518, "HSE06": 1.514}, {"member": "ZrO2", "r²SCAN+rVV10": 1.896, "r²SCAN": 1.651, "PBEsol": 1.554, "LDA": 1.815, "one-shot HSE06": 1.538, "HSE06": 1.539}, {"member": "Hf0.5Zr0.5O2", "note": "A film that we count as having left this phase is 0.02 J/m² lower in r²SCAN+rVV10. It narrowly fails our marks itself, but is counted as keeping its phase, since it has a thicker film's faces.", "r²SCAN+rVV10": 1.92, "r²SCAN": 1.648, "PBEsol": 1.557, "LDA": 1.836, "one-shot HSE06": 1.5, "HSE06": 1.5}], "agreement": {"margin": 0.02, "all methods": {"on_each_member's_sign": {"agree": 3, "disagree": 0}, "on_each_pair's_order": {"agree": 0, "disagree": 2, "too_close_to_tell": 1}}, "r²SCAN against r²SCAN+rVV10": {"on_each_member's_sign": {"agree": 3, "disagree": 0}, "on_each_pair's_order": {"agree": 2, "disagree": 0, "too_close_to_tell": 1}, "mean_difference": -0.267, "mean_absolute_difference_as_percent_of_the_mean_size": 13.9, "mean_absolute_difference_in_changes_between_members_as_percent_of_their_mean_size": 53.3}, "PBEsol against r²SCAN+rVV10": {"on_each_member's_sign": {"agree": 3, "disagree": 0}, "on_each_pair's_order": {"agree": 2, "disagree": 0, "too_close_to_tell": 1}, "mean_difference": -0.361, "mean_absolute_difference_as_percent_of_the_mean_size": 18.7, "mean_absolute_difference_in_changes_between_members_as_percent_of_their_mean_size": 48.0}, "LDA against r²SCAN+rVV10": {"on_each_member's_sign": {"agree": 3, "disagree": 0}, "on_each_pair's_order": {"agree": 3, "disagree": 0}, "mean_difference": -0.0903, "mean_absolute_difference_as_percent_of_the_mean_size": 4.7, "mean_absolute_difference_in_changes_between_members_as_percent_of_their_mean_size": 33.3}, "one-shot HSE06 against r²SCAN+rVV10": {"on_each_member's_sign": {"agree": 3, "disagree": 0}, "on_each_pair's_order": {"agree": 0, "disagree": 1, "too_close_to_tell": 2}, "mean_difference": -0.41, "mean_absolute_difference_as_percent_of_the_mean_size": 21.3, "mean_absolute_difference_in_changes_between_members_as_percent_of_their_mean_size": 126.7}, "HSE06 against r²SCAN+rVV10": {"on_each_member's_sign": {"agree": 3, "disagree": 0}, "on_each_pair's_order": {"agree": 0, "disagree": 2, "too_close_to_tell": 1}, "mean_difference": -0.411, "mean_absolute_difference_as_percent_of_the_mean_size": 21.3, "mean_absolute_difference_in_changes_between_members_as_percent_of_their_mean_size": 133.3}}}, {"quantity": "the film's energy over the compound's usual crystal, in meV per cation", "methods_and_checks": ["Single points, in VASP unless another code is named, on r²SCAN+rVV10 structures that the learned potential PET-MAD searched, at 0 K with static nuclei. One-shot HSE06 is HSE06's energy and levels on r²SCAN+rVV10's orbitals, without self-consistency. r²SCAN+rVV10's bare surface energies, as means over Wulff shapes, against 17 measured on oxides, nearly all by calorimetry on powders: 28% off on average (our mark is 25%), and 7 are too large in size; the changes between them are 79% off (mark 50%), and 37 of 49 go the right way. This missed our marks. The measurements disagree too: monoclinic ZrO2 has 3.45 J/m² by its heat of solution (Radha et al., 2009), and 1.93 by that of adsorbing water (Drazin and Castro, 2015). r²SCAN+rVV10's shifts of the outer atoms, against 18 from diffraction on TiO2, Al2O3, MgO and ZnO: 64% off on average (our mark is 40%), and 12 are too large in size; 16 of 18 have the right sign. This missed our marks. A search with twice the effort, from another seed, found a lower form, by over 0.02 J/m², in 0 of 40 bare films that keep their phase. The largest gain was 0.00 J/m², or 0% of their mean surface energy. The records give the forms so found, but a film with no such start may have missed as much."], "members": [{"member": "HfO2", "note": "It narrowly fails our marks itself, but is counted as keeping its phase, since it has a thicker film's faces.", "r²SCAN+rVV10": 766.9, "r²SCAN": 694.3, "PBEsol": 651.3, "LDA": 719.3, "one-shot HSE06": 647.6, "HSE06": 645.6}, {"member": "ZrO2", "r²SCAN+rVV10": 686.1, "r²SCAN": 624.2, "PBEsol": 591.1, "LDA": 653.3, "one-shot HSE06": 603.9, "HSE06": 602.7}, {"member": "Hf0.5Zr0.5O2", "note": "A film that we count as having left this phase is 0.02 J/m² lower in r²SCAN+rVV10. It narrowly fails our marks itself, but is counted as keeping its phase, since it has a thicker film's faces.", "r²SCAN+rVV10": 722.7, "r²SCAN": 652.9, "PBEsol": 615.8, "LDA": 685.0, "one-shot HSE06": 616.2, "HSE06": 615.4}], "agreement": {"margin": 3.0, "all methods": {"on_each_member's_sign": {"agree": 3, "disagree": 0}, "on_each_pair's_order": {"agree": 3, "disagree": 0}}, "r²SCAN against r²SCAN+rVV10": {"on_each_member's_sign": {"agree": 3, "disagree": 0}, "on_each_pair's_order": {"agree": 3, "disagree": 0}, "mean_difference": -68.1, "mean_absolute_difference_as_percent_of_the_mean_size": 9.4, "mean_absolute_difference_in_changes_between_members_as_percent_of_their_mean_size": 13.2}, "PBEsol against r²SCAN+rVV10": {"on_each_member's_sign": {"agree": 3, "disagree": 0}, "on_each_pair's_order": {"agree": 3, "disagree": 0}, "mean_difference": -106.0, "mean_absolute_difference_as_percent_of_the_mean_size": 14.6, "mean_absolute_difference_in_changes_between_members_as_percent_of_their_mean_size": 25.5}, "LDA against r²SCAN+rVV10": {"on_each_member's_sign": {"agree": 3, "disagree": 0}, "on_each_pair's_order": {"agree": 3, "disagree": 0}, "mean_difference": -39.4, "mean_absolute_difference_as_percent_of_the_mean_size": 5.4, "mean_absolute_difference_in_changes_between_members_as_percent_of_their_mean_size": 18.3}, "one-shot HSE06 against r²SCAN+rVV10": {"on_each_member's_sign": {"agree": 3, "disagree": 0}, "on_each_pair's_order": {"agree": 3, "disagree": 0}, "mean_difference": -103.0, "mean_absolute_difference_as_percent_of_the_mean_size": 14.2, "mean_absolute_difference_in_changes_between_members_as_percent_of_their_mean_size": 45.9}, "HSE06 against r²SCAN+rVV10": {"on_each_member's_sign": {"agree": 3, "disagree": 0}, "on_each_pair's_order": {"agree": 3, "disagree": 0}, "mean_difference": -104.0, "mean_absolute_difference_as_percent_of_the_mean_size": 14.3, "mean_absolute_difference_in_changes_between_members_as_percent_of_their_mean_size": 46.9}}}, {"quantity": "the film's gap, in eV", "methods_and_checks": ["Single points, in VASP unless another code is named, on r²SCAN+rVV10 structures that the learned potential PET-MAD searched, at 0 K with static nuclei. One-shot HSE06 is HSE06's energy and levels on r²SCAN+rVV10's orbitals, without self-consistency. The crystals' ionisation energies in HSE06, one-shot or self-consistent, against 9 from photoemission on oxides and GaN: 7% off on average (our mark is 10%), and 3 are too large in size; the changes between them are 71% off (mark 50%), and 24 of 27 go the right way. This missed our marks. A search with twice the effort, from another seed, found a lower form, by over 0.02 J/m², in 0 of 40 bare films that keep their phase. The largest gain was 0.00 J/m², or 0% of their mean surface energy. The records give the forms so found, but a film with no such start may have missed as much. One-shot gaps are wider than self-consistent ones by 10% in TiO2, 32% in CeO2, and within 5% of them in our other compounds that had both."], "members": [{"member": "HfO2", "note": "It narrowly fails our marks itself, but is counted as keeping its phase, since it has a thicker film's faces.", "r²SCAN+rVV10": 4.33, "one-shot HSE06": 5.59, "HSE06": 5.47}, {"member": "ZrO2", "r²SCAN+rVV10": 3.66, "one-shot HSE06": 4.9, "HSE06": 4.79}, {"member": "Hf0.5Zr0.5O2", "note": "A film that we count as having left this phase is 0.02 J/m² lower in r²SCAN+rVV10. It narrowly fails our marks itself, but is counted as keeping its phase, since it has a thicker film's faces.", "r²SCAN+rVV10": 4.05, "one-shot HSE06": 5.26, "HSE06": 5.14}], "agreement": {"margin": 0.05, "all methods": {"on_each_member's_sign": {"agree": 3, "disagree": 0}, "on_each_pair's_order": {"agree": 3, "disagree": 0}}, "one-shot HSE06 against r²SCAN+rVV10": {"on_each_member's_sign": {"agree": 3, "disagree": 0}, "on_each_pair's_order": {"agree": 3, "disagree": 0}, "mean_difference": 1.24, "mean_absolute_difference_as_percent_of_the_mean_size": 30.8, "mean_absolute_difference_in_changes_between_members_as_percent_of_their_mean_size": 7.5}, "HSE06 against r²SCAN+rVV10": {"on_each_member's_sign": {"agree": 3, "disagree": 0}, "on_each_pair's_order": {"agree": 3, "disagree": 0}, "mean_difference": 1.12, "mean_absolute_difference_as_percent_of_the_mean_size": 27.9, "mean_absolute_difference_in_changes_between_members_as_percent_of_their_mean_size": 7.5}}}, {"quantity": "the crystal's ionisation energy through the film's faces, as their mean, in eV", "methods_and_checks": ["Single points, in VASP unless another code is named, on r²SCAN+rVV10 structures that the learned potential PET-MAD searched, at 0 K with static nuclei. One-shot HSE06 is HSE06's energy and levels on r²SCAN+rVV10's orbitals, without self-consistency. The crystals' ionisation energies in HSE06, one-shot or self-consistent, against 9 from photoemission on oxides and GaN: 7% off on average (our mark is 10%), and 3 are too large in size; the changes between them are 71% off (mark 50%), and 24 of 27 go the right way. This missed our marks. A search with twice the effort, from another seed, found a lower form, by over 0.02 J/m², in 0 of 40 bare films that keep their phase. The largest gain was 0.00 J/m², or 0% of their mean surface energy. The records give the forms so found, but a film with no such start may have missed as much. One-shot gaps are wider than self-consistent ones by 10% in TiO2, 32% in CeO2, and within 5% of them in our other compounds that had both."], "members": [{"member": "HfO2", "note": "It narrowly fails our marks itself, but is counted as keeping its phase, since it has a thicker film's faces.", "r²SCAN+rVV10": 7.21, "one-shot HSE06": 7.93, "HSE06": 7.92}, {"member": "ZrO2", "r²SCAN+rVV10": 7.17, "one-shot HSE06": 7.89, "HSE06": 7.87}, {"member": "Hf0.5Zr0.5O2", "note": "A film that we count as having left this phase is 0.02 J/m² lower in r²SCAN+rVV10. It narrowly fails our marks itself, but is counted as keeping its phase, since it has a thicker film's faces.", "r²SCAN+rVV10": 7.17, "one-shot HSE06": 7.88, "HSE06": 7.87}], "agreement": {"margin": 0.05, "all methods": {"on_each_member's_sign": {"agree": 3, "disagree": 0}, "on_each_pair's_order": {"agree": 0, "disagree": 0, "too_close_to_tell": 3}}, "one-shot HSE06 against r²SCAN+rVV10": {"on_each_member's_sign": {"agree": 3, "disagree": 0}, "on_each_pair's_order": {"agree": 0, "disagree": 0, "too_close_to_tell": 3}, "mean_difference": 0.717, "mean_absolute_difference_as_percent_of_the_mean_size": 10.0, "mean_absolute_difference_in_changes_between_members_as_percent_of_their_mean_size": null}, "HSE06 against r²SCAN+rVV10": {"on_each_member's_sign": {"agree": 3, "disagree": 0}, "on_each_pair's_order": {"agree": 0, "disagree": 0, "too_close_to_tell": 3}, "mean_difference": 0.703, "mean_absolute_difference_as_percent_of_the_mean_size": 9.8, "mean_absolute_difference_in_changes_between_members_as_percent_of_their_mean_size": null}}}, {"quantity": "the mean surface stress, in N/m", "methods_and_checks": ["Single points, in VASP unless another code is named, on r²SCAN+rVV10 structures that the learned potential PET-MAD searched, at 0 K with static nuclei. One-shot HSE06 is HSE06's energy and levels on r²SCAN+rVV10's orbitals, without self-consistency. It hasn't been checked against measurements. A search with twice the effort, from another seed, found a lower form, by over 0.02 J/m², in 0 of 40 bare films that keep their phase. The largest gain was 0.00 J/m², or 0% of their mean surface energy. The records give the forms so found, but a film with no such start may have missed as much."], "members": [{"member": "HfO2", "note": "It narrowly fails our marks itself, but is counted as keeping its phase, since it has a thicker film's faces.", "r²SCAN+rVV10": -0.31}, {"member": "ZrO2", "r²SCAN+rVV10": 2.14}, {"member": "Hf0.5Zr0.5O2", "note": "A film that we count as having left this phase is 0.02 J/m² lower in r²SCAN+rVV10. It narrowly fails our marks itself, but is counted as keeping its phase, since it has a thicker film's faces.", "r²SCAN+rVV10": 0.16}]}]}